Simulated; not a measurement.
{"formula": "AgCuAl2Se4", "space_group": "I-42m", "property": "point defect", "of": {"defect": "N on Se's site"}, "method": {"name": "HSE06 supercell at one k-point, with the atoms held where r²SCAN left them after a search in PBEsol, and corrected for its size", "program": "VASP 6.6.1, with our DFT code for the band gap and the permittivities, and pydefect 0.10.1 for the correction", "known_error": "Only two deep acceptors' levels were checked, which were 0.06 and 0.13 eV deeper than measured; it binds localised holes less deeply than our study in r²SCAN, by up to 2 eV in the widest gaps."}, "notes": ["Charges from +1 to −1 were calculated, in a supercell of 48 atoms whose images lie 10.6 Å apart. There, at one mean-value k-point, away from Γ, VASP relaxed eight defect structures with PBEsol, and then, with r²SCAN, the best at each charge that the defect held. A relaxation stops, often at its first step in the second functional, once it is predicted to gain under 4 meV more in the first or 8 meV in the second, and that gain is counted. One that runs out of steps may have up to 50 meV left. The size correction (after Kumagai and Oba) uses a static permittivity of 8.3 to 8.9 by axis.", "Only the nearest neighbours are listed, so longer bonds may be left out.", "The remaining notes are on the crystal's structure and ground state.", "r²SCAN puts Cu's and Ag's filled d levels too high, so such a compound's gap is typically 0.6 to 1.1 eV too narrow, and can close."], "structure": {"cell": {"a": 5.595, "c": 11.775}, "sites": [["Ag", "2a", 0, 0, 0], ["Cu", "2b", 0, 0, 0.5], ["Al", "4d", 0, 0.5, 0.25], ["Se", "8i", 0.2346, 0.2346, 0.368]], "relaxed_in": "r²SCAN", "starting_structure": "a calculated one from the Alexandria database"}, "values": {"host_band_gap_eV": 1.75, "stable_charges": [0, -1], "further_charges_may_be_stable": true, "transition_levels": [{"charges": "0/-1", "above_valence_band_eV": 0.3, "below_conduction_band_eV": 1.44}]}, "ground_state": {"method": "r²SCAN", "program": "our DFT code", "energy_above_hull_meV_per_atom": 34, "magnetic_order": "none"}, "notes_on_the_results": {"notes": ["VASP then ran HSE06 on two of the defect's structures and on the perfect cell, with the atoms held. Those are the states that were stable in r²SCAN or might become so, and the hybrid hasn't tested any other charge. The valence-band top is the perfect cell's highest level, moved by r²SCAN's step from its k-point to the true top, and the gap of 1.7 eV is HSE06's by our DFT code.", "As the Fermi level rises through the gap, the defect's charge goes from 0 to −1. (0/−1) lies 0.30 eV above the valence-band top and 1.44 eV below the conduction-band bottom. No positive state was found to be stable in the gap (but no starting structure put a second hole into the first one's distortion).", "Counting from the valence-band top, the study from r²SCAN's energies, in the same gap, has (0/−1) at 0.49 eV. That study's energy at a charge of 0 isn't plain r²SCAN's, whose self-interaction tends to spread a carrier. The trapped hole's energy is taken from its orbital, as calculated in the same structure without that carrier.", "At a charge of −1, it has 2 Al at 1.82 Å, 1 Cu at 1.98 Å and 1 Ag at 2.27 Å, where Se had 1 Cu at 2.42 Å, 2 Al at 2.42 Å and 1 Ag at 2.61 Å, and lies 0.4 Å off the site. At a charge of 0, with one unpaired electron and 65% of the atoms' spin on one Cu and one N, it has 2 Al at 1.87 Å, 1 Cu at 1.94 Å and 1 Ag at 2.25 Å, where Se had 1 Cu at 2.42 Å, 2 Al at 2.42 Å and 1 Ag at 2.61 Å, and lies 0.4 Å off the site, and one Cu atom has moved 0.7 Å towards the defect's site.", "With self-interaction taken out, the study in r²SCAN traps a hole 0.49 eV from the valence-band top, at a charge of 0. Methods can differ by half an eV or more on such a carrier, even on one structure."]}, "run_times": {"this_property": ["Our DFT code, r²SCAN single point (8 atoms, 75 k-points): 11 s on 4 vCPUs (Intel Xeon Platinum 8488C).", "Our DFT code, HSE06 single point (8 atoms, 75 k-points): 35 s on 16 vCPUs (Intel Xeon).", "Our DFT code, r²SCAN single point with band energies (8 atoms, 147 k-points, bands at 4 k-points): 12 s on 4 vCPUs (Intel Xeon).", "Our DFT code, r²SCAN DFPT Γ-point phonons, permittivity and Born charges with their ground state (8 atoms, 147 k-points, 8×8×8 k-mesh for the density and further k-points of its own for the field's response): 3.2 min on 4 vCPUs (Intel Xeon 6975P-C).", "pydefect, finite-size charge corrections, 11 runs: 2 to 3 s each on 4 vCPUs, summing to 27 s.", "Its runs, timed or not, include those on the perfect crystal, and the semilocal search for the defect's structures."]}}